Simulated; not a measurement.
{"step": "RuCl2(CO)3* → RuCl2(CO)2* + CO*", "covered_by": "Al*, 16 in the cell, or 14.9 a nm²", "face": "RuAl(100)", "about": "Part of a network of reactions for the thermal atomic layer deposition of RuAl on itself. The slab was cut from the crystal at rev-vdW-DF2's lattice (a = 2.993 Å), and is 8.8 Å thick, with its lowest 57% of atoms held and Al outermost. In rev-vdW-DF2 it had the lowest surface energy of 8 endings of 5 low-index faces that aren't polar, each in its smallest cell, at chemical potentials midway between those of the film's equilibria with its two neighbouring solids. In rev-vdW-DF2's tests of this slab with Cl, CO and an adatom, a finer k-mesh than the energies' moved an energy of adsorption by up to 0.02 eV (0.9%), a wider cell (where the site was the same) by 0.02 eV (0.9%), and more held layers by 0.02 eV (1.2%), where the percentages are of those energies' mean size.", "method": "Plane-wave PAW DFT in our DFT code. rev-vdW-DF2 made the structures and vibrations, from starts that learned potentials proposed, and r²SCAN+rVV10, optB88-vdW and RPBE are single points on those structures. optB88-vdW is close kin to rev-vdW-DF2, so their agreement shows little. RPBE has no dispersion, so it binds large fragments too weakly, to the slab and to each other. A star marks what is adsorbed. Energies are electronic, with no zero-point energy unless they say so. PET-MAD ran with D3 dispersion. The slab is Al48Ru36, with its lowest 48 atoms held, in a cell of 1.07 nm² by 30 Å, with a dipole correction. Its k-mesh is 2×2 shifted for structures and 3×3 for energies, which are extrapolated from a Gaussian smearing of 0.2 eV. Each energy had a search for lower electronic states. rev-vdW-DF2's also tested for a magnet, and the other methods have spin only where it found one. In a bond or a structure the slab's atoms are marked (s) and the layer's (l), and z is from the slab's highest atom under the layer alone. Atoms count as bonded within 1.22 times the sum of their covalent radii plus 0.1 Å, and hollows of different stacking aren't told apart. Wavenumbers are with the slab held still, so by the reduced mass the stretch of a bond to one of its atoms is too low, by up to about half where that atom is much the lighter. The layer is held still too, so the stretch of a heavy atom's bond to one of its light atoms can be several times too low. The layer serves as the surface. Its atoms stay near their places in the lowest arrangement found in which all touch the slab, and none of the slab's moves by over about 1.8 Å. Each energy is taken against that layer alone. Whatever the equation names is added to the whole layer. Whether such a layer would form, or last at a process's temperature, isn't tested here. Each reactant and product is at its lowest found, in a cell of its own with the whole layer.", "the_layer_alone_in_rev-vdW-DF2": {"copies_by_their_bonds": {"Al to 4 Al and 1 Ru": 8, "Al to 4 Al": 4, "no bond to the slab": 4}, "contacts_of_bonding_length_between_copies": {"Al–Al": 40}}, "search": "The learned potential PET-MAD began 18 scans and 40 guesses with the bonds half made, and refined the lowest. DFT tried 3 of its lowest paths, and a lower one may exist. Moves between sites are taken to be faster than the step.", "known_errors": ["Against 15 barriers of small molecules on Ru, Rh, Ir and NiAl, derived from measurements (three are those of functionals that match molecular beams, one of them RPBE), the mean absolute error was 0.41 eV (46% of the mean size) in rev-vdW-DF2, 0.50 (55%) in r²SCAN+rVV10, 0.35 (39%) in optB88-vdW and 0.16 (18%) in RPBE. On average rev-vdW-DF2 put the 7 from the gas 0.56 eV (77%) too low, the 5 splittings on the surface 0.29 eV (31%) too low and the 3 recombinations 0.28 eV (22%) too high. In rev-vdW-DF2, 29 differences between them of over 0.2 eV (0.87 on average) were 58% off, and 86% had the right sign. So rev-vdW-DF2 missed our pass mark (0.2 eV and 25%, with differences under 50% off and 85% right in sign). RPBE met it. Trends between faces are barely tested. No measured case had a halogen, a precursor or a large ligand, or was on Mo or a silicide.", "In all 26 whole reactions that were checked against tabulated enthalpies (of metal halides, carbonyls and RuO₄), all four methods put the way from the gaseous precursor to the film too far uphill, by a mean 1.6 to 1.9 eV a molecule (47% to 57% of the mean size). Their spread doesn't show this error, and how it's shared among the steps is unknown.", "That check is of clean faces. Among spectators only two values were checked, water's binding among O on Ru and CO's barrier to burning among O on Rh (with 0.44 of a layer, against the measured 0.5), and the mean absolute error was 0.18 eV (20% of the mean size) in rev-vdW-DF2, 0.33 (37%) in r²SCAN+rVV10, 0.18 (21%) in optB88-vdW and 0.27 (30%) in RPBE. These are too few for a pass.", "A lower arrangement may exist. A fragment that is no step's reactant has seldom had such a start.", "Of 161 random states and tops on covered faces, a search twice as long from another seed found one lower by over 0.1 eV for 29 (18%), by 1.12 eV at most, and only a higher one for 25. It found one for 1 of the 2 that had none.", "In 14 random cases with no spin in the narrower cells, VASP's r²SCAN+rVV10 gave the saddles' heights over their two ends within 0.008 eV of this program's on average (1.0% of their mean size), and 0.04 eV at worst."], "outcome": "On the lowest proposed path DFT couldn't converge this step's saddle, so the barrier is only an estimate, which may be too high or too low. The top is no stationary point: DFT relaxed it with its reacting coordinates held where PET-MAD's path was highest, and with springs on any other bond within the adsorbate that was about to part. ", "top_above_the_reactants_eV": {"clean": {"rev-vdW-DF2": 0.72, "r²SCAN+rVV10": 0.67, "optB88-vdW": 0.82, "RPBE": 1.06}}, "top_above_the_free_molecule_eV": {"clean": {"rev-vdW-DF2": -3.74, "r²SCAN+rVV10": -3.91, "optB88-vdW": -3.79, "RPBE": -2.18}}, "in_rev-vdW-DF2": {"apart": {"RuCl2(CO)3*": "Ru to 4 Al; C to 5 Al (×2); O to 2 Al (×2); Cl to 1 Al (×2)"}, "at_the_top": {"bonds_to_the_slab_Å": {"Ru1–Al(l)": [2.46, 2.48, 2.55, 2.98], "C2–Al(l)": [1.99, 2.07, 2.45, 2.48], "C2–Al(s)": [2.25], "O3–Al(l)": [1.84, 1.86], "C6–Al(l)": [2.0, 2.09, 2.17, 2.43], "C6–Al(s)": [2.01], "O7–Al(l)": [1.83, 1.85], "Cl8–Al(l)": [2.33], "Cl9–Al(l)": [2.21]}, "own_bonds_Å": {"Ru1–C2": 2.41, "C2–O3": 1.5, "Ru1–C4": 1.87, "C4–O5": 1.16, "C6–O7": 1.53, "Ru1–Cl8": 2.65, "Ru1–Cl9": 2.69}, "bader_charge_e": -8.48, "bader_charges_e": {"Ru1": -0.68, "C2": -1.52, "O3": -1.4, "C4": 0.77, "O5": -1.11, "C6": -1.75, "O7": -1.35, "Cl8": -0.71, "Cl9": -0.74}, "work_function_eV": {"the_layer_alone": 4.3, "with_it": 5.09}, "structure_Å": "Ru1 0.00 0.00 3.98; C2 -1.61 -0.26 2.21; O3 -2.43 -1.47 2.53; C4 1.12 0.39 5.43; O5 1.73 0.64 6.39; C6 -0.35 2.22 1.83; O7 0.58 3.16 2.60; Cl8 -0.53 -2.35 5.09; Cl9 -1.95 1.66 4.82; Al(l) 0.30 0.18 1.54; Al(l) -2.09 1.63 2.62; Al(l) 2.39 0.41 3.19; Al(l) 0.85 -2.20 3.22; Al(s) -1.70 -0.27 -0.04; Al(l) -3.93 -0.91 1.64; Al(l) -1.31 -2.60 1.55; Al(s) -0.13 2.14 -0.17; Al(l) -0.48 4.30 1.64; Al(l) 2.04 2.60 1.61"}}, "notes": ["Past the top further bonds part, to give RuCl(CO)2* + CO* + Cl*, so the path doesn't end at the equation's products."], "doubts": ["Some of these results are doubtful; see the notes after them."], "notes_on_the_results": {"doubts": ["On PET-MAD 19 of 112 starts of RuCl2(CO)3* broke up, so it may split as it lands. Its state is only the lowest that stayed whole.", "In rev-vdW-DF2 2 of 5 starts of RuCl2(CO)3* on the clean face didn't stay as they were. The lowest of those became Ru(CO)3* + 2 Cl*, 1.53 eV below the given state, which may be short-lived.", "On PET-MAD 28 of 112 starts of RuCl2(CO)3* on the clean face broke up, so it may split as it lands. Its state is only the lowest that stayed whole.", "The layer itself may not last. In rev-vdW-DF2 a structure of it in which a copy rose out of contact with the slab lay 0.46 eV lower, and was set aside."]}, "run_times": ["a search for a fragment's layers with the learned potential PET-MAD (108 atoms): 731 s on 16 vCPUs (AMD EPYC).", "anneals by molecular dynamics, and relaxations with a learned potential, and not DFT (100 atoms): 118 s on one shared H100.", "relaxations with a learned potential, and not DFT (100 atoms): 1 s on one shared H100.", "rev-vdW-DF2 relaxation of a slab in our DFT code, 5 runs (100 atoms): 37 to 77 s each on 16 vCPUs (AMD EPYC).", "rev-vdW-DF2 single point on a slab in our DFT code, with a search for lower electronic states, 4 runs (100 to 109 atoms): 21 to 1,519 s each on 16 vCPUs (AMD EPYC, Intel Xeon).", "a search for a fragment's poses with the learned potential PET-MAD (109 atoms): 1,222 s on 16 vCPUs (AMD EPYC).", "a search for a step's saddles with the learned potential PET-MAD (109 atoms): 3,308 s on 16 vCPUs (Intel Xeon).", "rev-vdW-DF2 search for a saddle and its ends in our DFT code, with the learned potential PET-MAD choosing the steps (109 atoms): 6,849 s on 16 vCPUs (Intel Xeon).", "r²SCAN+rVV10 single point on a slab in our DFT code, with a search for lower electronic states, 2 runs (100 to 109 atoms): 138 to 263 s each on 16 vCPUs (AMD EPYC, Intel Xeon).", "optB88-vdW single point on a slab in our DFT code, with a search for lower electronic states, 2 runs (100 to 109 atoms): 52 to 53 s each on 16 vCPUs (AMD EPYC).", "RPBE single point on a slab in our DFT code, with a search for lower electronic states, 2 runs (100 to 109 atoms): 46 to 59 s each on 16 vCPUs (AMD EPYC, Intel Xeon).", "rev-vdW-DF2 force constants of an adsorbate by finite differences in our DFT code, 2 runs (109 atoms): 757 to 862 s each on 16 vCPUs (Intel Xeon)."]}